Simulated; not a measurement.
{"formula": "LaMn2Si2", "space_group": "Imma", "property": "altermagnetism and spin splitting", "method": {"name": "r²SCAN", "program": "dft", "known_error": "Its classing of a given order agreed with a second analysis for all 137 antiferromagnets in our tests, so it is as sure as the calculated order and structure."}, "notes": ["These values belong to the calculated collinear order, which may well not be the real one, and another order would have others.", "The remaining notes are on the crystal's structure and ground state.", "r²SCAN can give a metal moments that are too large, or that the real one lacks, and can choose the wrong order.", "r²SCAN's large moments on Mn made several metals' volumes over 5% too large in our tests."], "caution": "The crystal's structure or ground state is in some doubt; see the notes after the results.", "structure": {"cell": {"a": 4.165, "b": 4.251, "c": 21.214}, "sites": [["La", "4e", 0, 0.25, 0.1675], ["Mn", "4e", 0, 0.25, 0.4622], ["Mn", "4e", 0, 0.25, 0.9609], ["Si", "4e", 0, 0.25, 0.6058], ["Si", "4e", 0, 0.25, 0.7214]], "relaxed_in": "r²SCAN", "starting_structure": "a guess, made by putting other elements into another crystal's structure, and relaxing or resizing it with learned potentials"}, "values": {"is_altermagnet": false, "largest_spin_moment_within_a_sphere_μB": 3.69}, "measured": ["Measured on LaMn2Si2 (I4/mmm): ordered moment 2.4 μB (for Mn, roughly, the total moment in a canted structure, at 2 K, by neutron diffraction).", "Measured on LaMn2Si2 (I4/mmm): ordered moment 2.4 μB (for Mn, 2 K, neutron diffraction).", "Measured on LaMn2Si2 (I4/mmm): ordered moment 2.74 μB (for Mn, 4.2 K, neutron powder diffraction)."], "ground_state": {"method": "r²SCAN", "program": "dft", "energy_above_hull_meV_per_atom": 122, "magnetic_order": "antiferromagnetic"}, "notes_on_the_results": {"notes": ["In the calculated order, spins are opposed in all of the Mn1–Mn2 pairs at 2.65 Å and in all of the Mn1–Mn1 pairs at 2.66 Å. An element's sites are numbered as they come in the structure. The real crystal's pattern can be another.", "It isn't an altermagnet, since a translation takes one spin's atoms to the other's, which makes the two spins' bands the same at every k-point. None of the orders that were searched is one.", "The remaining notes are on the crystal's structure and ground state.", "The crystal lies 122 meV per atom above another structure of this formula, a measured one (COD 1539057) in space group I4/mmm.", "Against the structure on which the magnetic orders were first compared, the lowest one's relaxation strains the crystal by up to 1.7% and shifts atoms by up to 0.08 Å."]}}